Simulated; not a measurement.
{"formula": "AgScCl4", "space_group": "C2/m", "property": "band gap", "method": {"name": "HSE06, without phonons or spin–orbit coupling, but for the values that name the coupling", "program": "dft", "known_error": "In our tests on 80 compounds of Cu or Ag, HSE06 missed the measured gap by 0.35 eV on average, and was usually too narrow."}, "notes": ["Coordinates of k are in the reciprocal axes of the conventional cell."], "structure": {"cell": {"a": 13.132, "b": 3.73, "c": 6.973, "beta": 121.66}, "sites": [["Ag", "2a", 0, 0, 0], ["Sc", "2d", 0, 0.5, 0.5], ["Cl", "4i", 0.1322, 0, 0.5062], ["Cl", "4i", 0.3863, 0, 0.0873]], "relaxed_in": "r²SCAN+rVV10", "starting_structure": "a calculated one from the Alexandria database"}, "values": {"band_gap_eV": 3.14, "gap_type": "direct", "valence_top_at": "zone-boundary point k = (1, 0, −0.5)", "conduction_bottom_at": "zone-boundary point k = (1, 0, −0.5)", "least_direct_gap_eV": 3.14, "band_gap_with_spin_orbit_eV": 3.12}, "ground_state": {"method": "r²SCAN+rVV10", "program": "dft", "energy_above_hull_meV_per_atom": 39, "band_gap_eV": 1.97, "magnetic_order": "none"}, "notes_on_the_results": {"notes": ["The gap with spin–orbit coupling is HSE06's, less the 0.02 eV that the coupling takes from the gap in r²SCAN on this structure."]}, "run_times": {"this_property": ["HSE06 single point with band energies (6 atoms, 72 k-points, bands at 7 k-points): 10 s on 16 vCPUs (AMD EPYC).", "r²SCAN single point, 2 runs (6 atoms): 7 s (72 k-points) and 14 s (300 k-points) on 4 vCPUs (Intel Xeon).", "r²SCAN single point with band energies, 3 runs (6 atoms, 72 k-points): from 8 s (bands at 20 k-points) to 18 s (bands at 133 k-points) on 4 vCPUs (Intel Xeon), summing to 36 s.", "r²SCAN+SOC single point with band energies (6 atoms, 72 k-points, with a search for the band edges over many further k-points): 9 s on 16 vCPUs (Intel Xeon).", "Together these used 8.9 vCPU-minutes.", "Of these, the runs added for a study of the band edges with spin–orbit coupling (methods run: r²SCAN, r²SCAN+SOC) used 6.2 vCPU-minutes.", "A calculation may also rest on runs that weren't added for it."]}}